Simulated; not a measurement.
{"step": "CCCCC* → CCC* + C2*", "face": "RuAl(100)", "about": "Part of a survey of atoms and small clusters of C, B, Si and P, some with N or O, which a precursor or co-reactant might leave in the thermal atomic layer deposition of RuAl on itself. The slab was cut from the crystal at rev-vdW-DF2's lattice (a = 2.993 Å), and is 8.8 Å thick, with its lowest 57% of atoms held and Al outermost. In rev-vdW-DF2 it had the lowest surface energy of 8 endings of 5 low-index faces that aren't polar, each in its smallest cell, at chemical potentials midway between those of the film's equilibria with its two neighbouring solids. In rev-vdW-DF2's tests of this slab with Cl, CO and an adatom, a finer k-mesh than the energies' moved an energy of adsorption by up to 0.02 eV (0.9%), a wider cell (where the site was the same) by 0.02 eV (0.9%), and more held layers by 0.02 eV (1.2%), where the percentages are of those energies' mean size.", "method": "Plane-wave PAW DFT in our DFT code. rev-vdW-DF2 made the structures and vibrations, from starts that learned potentials proposed, and r²SCAN+rVV10, optB88-vdW and RPBE are single points on those structures. optB88-vdW is close kin to rev-vdW-DF2, so their agreement shows little, and RPBE has no dispersion, so it binds large fragments too weakly. A star marks what is adsorbed. Each fragment is alone in its cell on a clean face, where a film that grows is crowded and rough. Energies are electronic, with no zero-point energy unless they say so. The slab is Al48Ru36, with its lowest 48 atoms held, in a cell of 1.07 nm² by 25 Å, with a dipole correction. Its k-mesh is 2×2 shifted for structures and 3×3 for energies, which are extrapolated from a Gaussian smearing of 0.2 eV. Each energy had a search for lower electronic states. rev-vdW-DF2's also tested for a magnet, and the other methods have spin only where it found one. Wavenumbers are with the slab held still, so by the reduced mass the stretch of a bond to one of its atoms is too low, by up to about half where that atom is much the lighter. Reactants and products are each at their lowest found, and apart, from runs that aren't among those timed here. Atoms count as bonded within 1.22 times the sum of their covalent radii plus 0.1 Å, and hollows of different stacking aren't told apart.", "search": "The learned potential PET-MAD began 18 scans and 40 guesses with the bonds half made, and refined the lowest, which it also tried at 24 other places. Another learned potential climbed from 32 copies of the lowest tops. DFT tried 3 of the lowest paths, and a lower one may exist. Moves between sites and conformers are taken to be faster than the step. One calculator jumped between all these structures, which is the likely cause of any warning on its trajectory's energy.", "known_errors": ["Against 15 barriers of small molecules on Ru, Rh, Ir and NiAl, derived from measurements (three are those of functionals that match molecular beams, one of them RPBE), the mean absolute error was 0.41 eV (46% of the mean size) in rev-vdW-DF2, 0.50 (55%) in r²SCAN+rVV10, 0.35 (39%) in optB88-vdW and 0.16 (18%) in RPBE. On average rev-vdW-DF2 put the 7 from the gas 0.56 eV (77%) too low, the 5 splittings on the surface 0.29 eV (31%) too low and the 3 recombinations 0.28 eV (22%) too high. In rev-vdW-DF2, 29 differences between them of over 0.2 eV (0.87 on average) were 58% off, and 86% had the right sign. So rev-vdW-DF2 missed our pass mark (0.2 eV and 25%, with differences under 50% off and 85% right in sign). RPBE met it. Trends between faces are barely tested. No measured case had a halogen, a precursor or a large ligand, or was on Mo or a silicide.", "No measured case had B, Si, P, a bare cluster or a C–C scission, and the error in an energy of formation grows with each atom.", "A random 162 steps were searched again on PET-MAD alone, about three times as hard and from another seed. In rev-vdW-DF2 its top was over 0.1 eV lower (about 14% of a typical barrier) in 24, and that much higher in 11. Only 10 of the lower ones were converged saddles that lead to the products, and those were at most 0.5 eV lower.", "As a test of the program alone, VASP made r²SCAN+rVV10 single points on the same structures for 1099 steps of smaller fragments without spin. Its barriers differed from our DFT code's by a mean 0.004 eV (0.6% of their mean size), and by at most 0.03."], "outcome": "The top is a saddle that was converged on DFT's forces, with a negative curvature along its mode. DFT relaxations from its two sides gave the structures before and after it. Those could stop at 0.05 eV/Å, so either may be a shelf and no true minimum.", "top_above_the_reactants_eV": {"rev-vdW-DF2": 1.53, "r²SCAN+rVV10": 1.4, "optB88-vdW": 1.6, "RPBE": 1.77, "range": "0.37 eV, 23% of their mean size (0.20 eV without RPBE)"}, "reaction_energy_eV": {"rev-vdW-DF2": 0.95, "r²SCAN+rVV10": 0.75, "optB88-vdW": 0.96, "RPBE": 1.07, "range": "0.32 eV, 34% of their mean size (0.21 eV without RPBE)", "signs": "agree"}, "rates": {"about": "By transition-state theory, at kT/h over the highest in free energy of the top and the two sides, with no tunnelling, diffusion or count of equivalent paths. Where two fragments meet, a constant is per site, and is to be multiplied by both coverages. The adsorbate's atoms vibrate harmonically on a rigid slab, with imaginary modes and those under 50 cm⁻¹ raised to that, which understates the entropy of what is loosely bound.", "°C": [200, 300, 400], "forward": {"rev-vdW-DF2_zero_point_change_to_the_top_eV": -0.07, "rev-vdW-DF2_prefactor_over_the_top_at_300_°C_per_s": "5.1e+12", "log10_rate_constant_per_s": {"rev-vdW-DF2": [-2.9, -0.2, 1.8], "r²SCAN+rVV10": [-1.5, 1.0, 2.8], "optB88-vdW": [-3.7, -0.8, 1.2], "RPBE": [-5.4, -2.2, 0.0], "range": [3.9, 3.2, 2.8], "range_without_RPBE": [2.2, 1.8, 1.6]}}, "backward": {"rev-vdW-DF2_zero_point_change_to_the_top_eV": -0.01, "rev-vdW-DF2_prefactor_over_the_top_at_300_°C_per_s": "2.4e+12", "log10_rate_constant_per_s": {"rev-vdW-DF2": [6.3, 7.3, 8.1], "r²SCAN+rVV10": [5.6, 6.8, 7.6], "optB88-vdW": [5.7, 6.8, 7.7], "RPBE": [5.1, 6.3, 7.2], "range": [1.2, 1.0, 0.9], "range_without_RPBE": [0.7, 0.5, 0.5]}}}, "in_rev-vdW-DF2": {"apart": {"CCCCC*": "C to 2 Al (×3)", "C2*": "C to 2 Al (×2)", "CCC*": "C to 2 Al (×3)"}, "along_the_path": {"before": {"eV_against_the_top_on_the_structures_mesh": -0.9, "parting_C2–C3_Å": 1.46, "bonded": "C to 2 Al and 1 Ru; C to 2 Al (×2); C to 1 Al (×2)"}, "top": {"eV_against_the_top_on_the_structures_mesh": 0.0, "parting_C2–C3_Å": 2.32, "bonded": "C to 2 Al and 1 Ru (×2); C to 1 Al (×2); C to 3 Al and 1 Ru"}, "after": {"eV_against_the_top_on_the_structures_mesh": -0.29, "parting_C2–C3_Å": 3.95, "bonded": "C to 2 Al and 1 Ru (×3); C to 2 Al (×2)"}}, "at_the_top": {"bonds_to_the_slab_Å": {"C1–Al(s)": [1.98, 2.02], "C1–Ru(s)": [2.47], "C2–Al(s)": [2.0, 2.42], "C2–Ru(s)": [2.46], "C3–Al(s)": [1.99], "C4–Al(s)": [2.19], "C5–Al(s)": [1.96, 2.23, 2.27], "C5–Ru(s)": [2.36]}, "own_bonds_Å": {"C1–C2": 1.33, "C3–C4": 1.29, "C4–C5": 1.37}, "bader_charge_e": -4.35, "bader_charges_e": {"C1": -1.15, "C2": -0.81, "C3": -0.42, "C4": -0.6, "C5": -1.37}, "work_function_eV": {"clean": 3.36, "with_it": 4.62}, "d_band_centre_of_the_bonded_atoms_when_clean_eV": -1.24, "largest_move_of_a_slab_atom_Å": 0.28, "wavenumbers_cm-1": "216i 192 227 276 293 324 370 427 472 484 526 581 1162 1438 1689", "structure_Å": "C1 0.00 0.00 1.14; C2 1.25 -0.46 1.23; C3 1.10 -2.61 2.10; C4 -0.11 -2.89 1.74; C5 -1.26 -3.02 1.02; Ru(s) 0.72 -0.46 -1.17; Al(s) 0.29 1.71 0.10; Al(s) -1.47 -0.95 0.23; Al(s) 2.87 -0.06 0.14; Al(s) 1.34 -2.60 0.12; Ru(s) -0.91 -2.92 -1.31; Al(s) -2.98 -3.37 0.15; Al(s) -0.54 -4.94 0.04"}}, "run_times": ["a search for a fragment's poses with the learned potential PET-MAD (89 atoms): 733 s on 16 vCPUs (Intel Xeon).", "a search for a step's saddles with the learned potential PET-MAD (89 atoms): 382 s on 16 vCPUs (AMD EPYC).", "rev-vdW-DF2 search for a saddle and its ends in our DFT code, with the learned potential PET-MAD choosing the steps, 2 runs (89 atoms): 379 to 519 s each on 16 vCPUs (AMD EPYC).", "rev-vdW-DF2 relaxation of a slab in our DFT code (84 atoms): 28 s on 16 vCPUs (AMD EPYC).", "rev-vdW-DF2 single point on a slab in our DFT code, with a search for lower electronic states, 3 runs (84 to 89 atoms): 19 to 523 s each on 16 vCPUs (AMD EPYC, Intel Xeon).", "r²SCAN+rVV10 single point on a slab in our DFT code, with a search for lower electronic states, 2 runs (84 to 89 atoms): 89 to 192 s each on 16 vCPUs (AMD EPYC, Intel Xeon).", "optB88-vdW single point on a slab in our DFT code, with a search for lower electronic states, 2 runs (84 to 89 atoms): 34 to 42 s each on 16 vCPUs (AMD EPYC).", "RPBE single point on a slab in our DFT code, with a search for lower electronic states, 2 runs (84 to 89 atoms): 21 to 46 s each on 16 vCPUs (AMD EPYC, Intel Xeon).", "searches for saddles and their ends with a learned potential, and not DFT (89 atoms): 9 s on one shared H100.", "rev-vdW-DF2 force constants of an adsorbate by finite differences in our DFT code (89 atoms): 401 s on 16 vCPUs (AMD EPYC)."]}